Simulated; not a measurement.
{"material": "TiAl(101) on NiSi₂(110) (fluorite structure)", "family": "metal films on ceramics with which they would react", "design": {"metal": "TiAl(101)", "substrate": "NiSi2(110)"}, "interface": "TiAl(101) on NiSi₂(110) (fluorite structure)", "metal_structure": "L1₀", "model": "A clean film on a clean face, at 0 K. It is strained to a common cell with at least six of its atoms to a layer, and never to a smaller one or a multiple of that, even where the two lattices match, so it usually meets the face at many different sites. The work of adhesion is the work to part them, or twice the metal's surface energy if that is less. The contact angle follows from it by the Young–Dupré equation.", "method": "r²SCAN+rVV10 with PAW at 450 eV, in the DFT code. The learned potential PET-MAD searched for the face's reconstruction and the film's placing, and DFT relaxed the lowest that it found, with the ceramic's lower half held and the film's outer layers rigid. There is no dipole correction. Each material's crystal and surface energy, and an insulator's band edges, were calculated once beforehand, and aren't among this design's timed runs.", "check_against_measurements": {"summary": "This method failed its check. On 45 pairs that would react, changes in the work of adhesion were 1.3 J/m² from those of liquid drops, mostly read at second hand, where 0.45 was allowed and predicting none gives 0.94. Under half of the large changes had the right sign. The drops' works were divided by 0.78, for temperature. A real drop lies on the products of its reaction, while this film lies on the unreacted crystal. The angle was not scored, and the height and any barrier are unchecked.", "properties": {}}, "warnings": ["The film is perfectly ordered, and none of its elements is let gather at a face. Its contact angle is only formal."], "work_of_adhesion_J_per_m2": 3.24, "work_to_part_J_per_m2": 3.24, "work_to_part_before_sides_relax_J_per_m2": 3.58, "work_to_part_by_PET_MAD_J_per_m2": 2.7, "given_back_as_sides_relax_J_per_m2": {"film": 0.15, "ceramic": 0.19}, "contact_angle_degrees": 54, "metal_surface_energy_J_per_m2": 2.05, "ceramic_surface_energy_mean_of_both_faces_J_per_m2": 1.48, "first_layer_above_highest_ceramic_atom_angstrom": 2.12, "first_layer_to_nearest_ceramic_atom": {"Al–Ni": {"least_angstrom": 2.53, "mean_angstrom": 2.71, "film_atoms": 6, "film_atoms_near_the_least": 6, "near_means_within_angstrom": 0.35}, "Al–Si": {"least_angstrom": 2.47, "mean_angstrom": 2.59, "film_atoms": 6, "film_atoms_near_the_least": 4, "near_means_within_angstrom": 0.35}, "Ti–Ni": {"least_angstrom": 2.45, "mean_angstrom": 3.05, "film_atoms": 6, "film_atoms_near_the_least": 3, "near_means_within_angstrom": 0.35}, "Ti–Si": {"least_angstrom": 2.57, "mean_angstrom": 2.67, "film_atoms": 6, "film_atoms_near_the_least": 6, "near_means_within_angstrom": 0.35}}, "in_the_top_angstrom_of_a_cell_of_the_bare_face": "2 Si and 1 Ni", "area_angstrom2": 81.8, "film_principal_strains": [0.0276, -0.0421], "angle_as_laid_between_film_shortest_in_plane_bond_and_face_shortest_repeat_degrees": 90.0, "k_mesh": [5, 2, 1], "crystals": ["NiSi₂ is indexed in Fm-3m, with a = 5.376 Å, as DFT relaxed it. It started from the Crystallography Open Database's entry 1537763, which PET-MAD relaxed first.", "TiAl is indexed in P4/mmm, with a = 2.806 Å, c = 4.057 Å, as DFT relaxed it. It started from the Materials Project's entry mp-1953, which PET-MAD relaxed first."], "structure_relaxed_by_PET_MAD": {"cell_angstrom": [[0.0, 5.376, 0.0], [-15.206, 0.0, 0.0], [0.0, 0.0, 27.851]], "elements": ["Ni", "Ni", "Ni", "Ni", "Si", "Si", "Si", "Si", "Si", "Si", "Si", "Si", "Ni", "Ni", "Ni", "Ni", "Si", "Si", "Si", "Si", "Si", "Si", "Si", "Si", "Ni", "Ni", "Ni", "Ni", "Si", "Si", "Si", "Si", "Si", "Si", "Si", "Si", "Ni", "Ni", "Ni", "Ni", "Si", "Si", "Si", "Si", "Si", "Si", "Si", "Si", "Ni", "Ni", "Ni", "Ni", "Si", "Si", "Si", "Si", "Si", "Si", "Si", "Si", "Ti", "Ti", "Ti", "Ti", "Ti", "Ti", "Al", "Al", "Al", "Al", "Al", "Al", "Ti", "Ti", "Ti", "Ti", "Ti", "Ti", "Al", "Al", "Al", "Al", "Al", "Al", "Ti", "Ti", "Ti", "Ti", "Ti", "Ti", "Al", "Al", "Al", "Al", "Al", "Al", "Ti", "Ti", "Ti", "Ti", "Ti", "Ti", "Al", "Al", "Al", "Al", "Al", "Al"], "positions_angstrom": [[-9.506, 2.687, 5.594], [-5.705, 2.687, 5.594], [-1.903, 2.687, 5.594], [-13.308, 2.687, 5.594], [-11.407, 1.258, 5.5], [-7.606, 1.258, 5.5], [-3.804, 1.258, 5.5], [-0.002, 1.258, 5.5], [-11.407, 4.116, 5.5], [-7.606, 4.116, 5.5], [-3.804, 4.116, 5.5], [-0.002, 4.116, 5.5], [-11.404, 5.376, 7.509], [-7.602, 5.376, 7.509], [-3.801, 5.376, 7.509], [-15.205, 5.376, 7.509], [-9.504, 4.031, 7.402], [-5.702, 4.031, 7.402], [-1.9, 4.031, 7.402], [-13.305, 4.031, 7.402], [-9.504, 1.345, 7.402], [-5.702, 1.345, 7.402], [-1.901, 1.345, 7.402], [-13.305, 1.345, 7.402], [-9.504, 2.688, 9.35], [-5.702, 2.688, 9.35], [-1.901, 2.688, 9.35], [-13.305, 2.688, 9.35], [-11.405, 1.344, 9.35], [-7.603, 1.344, 9.35], [-3.802, 1.344, 9.35], [0.0, 1.344, 9.35], [-11.405, 4.032, 9.35], [-7.603, 4.032, 9.35], [-3.802, 4.032, 9.35], [0.0, 4.032, 9.35], [-11.431, 5.401, 11.235], [-7.579, 5.4, 11.243], [-3.809, 5.345, 11.288], [0.006, 5.345, 11.283], [-9.504, 4.12, 11.112], [-5.724, 3.998, 11.308], [-1.905, 3.981, 11.323], [-13.286, 3.998, 11.309], [-9.501, 1.331, 11.158], [-5.704, 1.364, 11.298], [-1.904, 1.307, 11.288], [-13.302, 1.366, 11.302], [-9.496, 2.783, 12.842], [-5.811, 2.67, 13.211], [-1.909, 2.591, 13.184], [-13.201, 2.68, 13.227], [-11.2, 1.333, 13.166], [-7.805, 1.336, 13.188], [-3.854, 1.211, 13.263], [-15.167, 1.216, 13.247], [-11.274, 4.074, 13.141], [-7.734, 4.084, 13.163], [-3.811, 3.995, 13.243], [-15.209, 3.99, 13.227], [-14.594, 5.211, 15.43], [-9.515, 5.008, 15.103], [-19.531, 5.214, 15.468], [-14.667, 7.902, 15.417], [-9.522, 7.705, 15.295], [-19.49, 7.905, 15.432], [-12.132, 6.516, 15.478], [-6.841, 6.527, 15.478], [-17.083, 6.548, 15.349], [-12.144, 3.801, 15.471], [-6.834, 3.813, 15.472], [-17.084, 3.904, 15.362], [-11.039, 5.182, 17.676], [-5.969, 5.177, 17.735], [-16.159, 5.201, 17.711], [-11.054, 7.869, 17.707], [-5.968, 7.865, 17.736], [-16.165, 7.889, 17.716], [-13.623, 6.546, 17.736], [-8.526, 6.492, 17.65], [-18.659, 6.544, 17.748], [-13.621, 3.85, 17.734], [-8.525, 3.813, 17.64], [-18.66, 3.851, 17.748], [-12.66, 5.189, 20.043], [-7.591, 5.189, 20.043], [-17.728, 5.189, 20.043], [-12.66, 7.877, 20.043], [-7.591, 7.877, 20.043], [-17.728, 7.877, 20.043], [-15.194, 6.533, 20.043], [-10.125, 6.533, 20.043], [-20.263, 6.533, 20.043], [-15.194, 3.845, 20.043], [-10.125, 3.845, 20.043], [-20.263, 3.845, 20.043], [-14.3, 5.189, 22.351], [-9.231, 5.189, 22.351], [-19.369, 5.189, 22.351], [-14.3, 7.877, 22.351], [-9.231, 7.877, 22.351], [-19.369, 7.877, 22.351], [-11.766, 6.533, 22.351], [-6.697, 6.533, 22.351], [-16.834, 6.533, 22.351], [-11.766, 3.845, 22.351], [-6.697, 3.845, 22.351], [-16.834, 3.845, 22.351]]}, "structure_relaxed_by_DFT": {"cell_angstrom": [[0.0, 5.376, 0.0], [-15.206, 0.0, 0.0], [0.0, 0.0, 27.851]], "elements": ["Ni", "Ni", "Ni", "Ni", "Si", "Si", "Si", "Si", "Si", "Si", "Si", "Si", "Ni", "Ni", "Ni", "Ni", "Si", "Si", "Si", "Si", "Si", "Si", "Si", "Si", "Ni", "Ni", "Ni", "Ni", "Si", "Si", "Si", "Si", "Si", "Si", "Si", "Si", "Ni", "Ni", "Ni", "Ni", "Si", "Si", "Si", "Si", "Si", "Si", "Si", "Si", "Ni", "Ni", "Ni", "Ni", "Si", "Si", "Si", "Si", "Si", "Si", "Si", "Si", "Ti", "Ti", "Ti", "Ti", "Ti", "Ti", "Al", "Al", "Al", "Al", "Al", "Al", "Ti", "Ti", "Ti", "Ti", "Ti", "Ti", "Al", "Al", "Al", "Al", "Al", "Al", "Ti", "Ti", "Ti", "Ti", "Ti", "Ti", "Al", "Al", "Al", "Al", "Al", "Al", "Ti", "Ti", "Ti", "Ti", "Ti", "Ti", "Al", "Al", "Al", "Al", "Al", "Al"], "positions_angstrom": [[-9.506, 2.687, 5.594], [-5.705, 2.687, 5.594], [-1.903, 2.687, 5.594], [-13.308, 2.687, 5.594], [-11.407, 1.258, 5.5], [-7.606, 1.258, 5.5], [-3.804, 1.258, 5.5], [-0.002, 1.258, 5.5], [-11.407, 4.116, 5.5], [-7.606, 4.116, 5.5], [-3.804, 4.116, 5.5], [-0.002, 4.116, 5.5], [-11.404, 5.376, 7.509], [-7.602, 5.376, 7.509], [-3.801, 5.376, 7.509], [-15.205, 5.376, 7.509], [-9.504, 4.031, 7.402], [-5.702, 4.031, 7.402], [-1.9, 4.031, 7.402], [-13.305, 4.031, 7.402], [-9.504, 1.345, 7.402], [-5.702, 1.345, 7.402], [-1.901, 1.345, 7.402], [-13.305, 1.345, 7.402], [-9.504, 2.688, 9.35], [-5.702, 2.688, 9.35], [-1.901, 2.688, 9.35], [-13.305, 2.688, 9.35], [-11.405, 1.344, 9.35], [-7.603, 1.344, 9.35], [-3.802, 1.344, 9.35], [0.0, 1.344, 9.35], [-11.405, 4.032, 9.35], [-7.603, 4.032, 9.35], [-3.802, 4.032, 9.35], [0.0, 4.032, 9.35], [-11.426, 5.391, 11.227], [-7.567, 5.396, 11.23], [-3.806, 5.343, 11.267], [0.014, 5.34, 11.262], [-9.495, 4.113, 11.099], [-5.714, 3.99, 11.293], [-1.899, 3.991, 11.302], [-13.278, 3.984, 11.299], [-9.497, 1.314, 11.133], [-5.695, 1.364, 11.287], [-1.898, 1.302, 11.278], [-13.297, 1.362, 11.29], [-9.48, 2.755, 12.814], [-5.795, 2.668, 13.197], [-1.891, 2.608, 13.152], [-13.19, 2.655, 13.224], [-11.194, 1.329, 13.126], [-7.779, 1.327, 13.146], [-3.826, 1.214, 13.223], [-15.164, 1.217, 13.209], [-11.265, 4.05, 13.11], [-7.728, 4.074, 13.139], [-3.799, 4.008, 13.21], [-15.19, 4.004, 13.198], [-14.597, 5.253, 15.387], [-9.507, 5.104, 15.062], [-19.524, 5.254, 15.408], [-14.684, 7.944, 15.354], [-9.522, 7.797, 15.245], [-19.487, 7.943, 15.364], [-12.131, 6.585, 15.42], [-6.826, 6.577, 15.421], [-17.083, 6.583, 15.292], [-12.14, 3.868, 15.428], [-6.822, 3.86, 15.43], [-17.083, 3.933, 15.302], [-11.045, 5.222, 17.617], [-5.982, 5.212, 17.677], [-16.175, 5.233, 17.649], [-11.061, 7.909, 17.663], [-5.978, 7.9, 17.689], [-16.176, 7.92, 17.655], [-13.633, 6.582, 17.675], [-8.531, 6.529, 17.59], [-18.67, 6.576, 17.68], [-13.634, 3.882, 17.678], [-8.531, 3.86, 17.577], [-18.672, 3.882, 17.68], [-12.681, 5.213, 19.968], [-7.612, 5.213, 19.968], [-17.75, 5.213, 19.968], [-12.681, 7.901, 19.968], [-7.612, 7.901, 19.968], [-17.75, 7.901, 19.968], [-15.215, 6.557, 19.968], [-10.147, 6.557, 19.968], [-20.284, 6.557, 19.968], [-15.215, 3.869, 19.968], [-10.147, 3.869, 19.968], [-20.284, 3.869, 19.968], [-14.321, 5.213, 22.276], [-9.253, 5.213, 22.276], [-19.39, 5.213, 22.276], [-14.321, 7.901, 22.276], [-9.253, 7.901, 22.276], [-19.39, 7.901, 22.276], [-11.787, 6.557, 22.276], [-6.718, 6.557, 22.276], [-16.856, 6.557, 22.276], [-11.787, 3.869, 22.276], [-6.718, 3.869, 22.276], [-16.856, 3.869, 22.276]]}, "notes_on_the_results": {"warnings": ["The ceramic itself would cleave for less than the work of adhesion, at 2.95 J/m².", "By PET-MAD's energies of known phases, these two would react, by 0.28 eV an atom. This is their contact before any new phase has grown."]}, "run_times": ["search of a film's placings with PET-MAD (108 atoms): 58 s on 16 vCPUs (Intel Xeon).", "r²SCAN+rVV10 relaxation of a slab, 5 runs (48 to 108 atoms): 24 to 375 s each on 16 vCPUs (AMD EPYC, Intel Xeon)."]}